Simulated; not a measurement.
{"material": "amorphous Ti₄₂Te₅₈ oxide", "family": "optical oxide films and glasses", "design": {"base": "Te", "second": "Ti", "second_percent": 42, "third": null, "third_percent": 0, "fourth": null, "fourth_percent": 0}, "nominal_atomic_percent": {"O": 66.67, "Te": 19.33, "Ti": 14.0}, "method": "One cell of this glass, which learned potentials quenched from the melt and DFT then relaxed. One cell's values scatter about the glass's. Springs kept the hot anions from pairing. So fast a quench leaves more disorder than a real glass has, and the composition may really crystallise or unmix. VASP then calculated the cells in r²SCAN+rVV10 at one k-point, without spin. A learned potential proposes how the ions follow a strain or a field, and directions in which it slides are pinned. That can leave one cell's modulus a fifth too high. The moduli are Voigt's averages, an upper bound. Neighbours are counted within 1.32 times the cation's usual distance to its three nearest anions, and their means are over the cations. The mean bond length averages each kind of bond's median. The formation energy is from the elements' crystals and molecules, with no correction. The electrons' responses are plain r²SCAN's. The spectrum is of independent electrons on a finer mesh, with the empty bands raised by HSE06's shift. Tauc's line is fitted where α is 30,000 to 200,000 per cm, and no gap is given where it ends well below the cells' lowest transitions. The index is at 633 nm, from ε∞ in a finite field, with that spectrum's dispersion.", "check_against_measurements": {"summary": "Against measurements on dense films and bulk glasses of oxides and oxynitrides, this method's mean error, and its root-mean-square error in a change, were: density 1% low and 5% (45 cases); Young's modulus 18% low and 21% (29 cases); index 1% high and 3% (34 cases); dielectric constant κ 3% low and 37% (76 cases); Tauc gap 13% low and 23% (31 cases, and 1 with no value). Over amorphous materials of all sorts, they were 1% high and 2% for 50 bond lengths, and 1% high and 13% for 53 coordination numbers. No formation energy or thermal conductivity was compared.", "properties": {"density": {"bar": "met", "least_change_taken_as_resolved": "12%"}, "Young's modulus": {"bar": "missed, with an error in a change of 21% (23% among films), against a bar of 11% and 64% for predicting no change", "least_change_taken_as_resolved": "26%"}, "refractive index": {"bar": "missed, with an error in a change of 4.1% among films, against a bar of 3.5% and 19% for predicting no change", "least_change_taken_as_resolved": "7%"}, "dielectric constant κ": {"bar": "missed, with an error in a change of 37% (45% among films), against a bar of 15% and 90% for predicting no change", "least_change_taken_as_resolved": "57%"}, "Tauc gap": {"bar": "missed, with an error in a change of 23%, against a bar of 9% and 39% for predicting no change", "least_change_taken_as_resolved": "26%"}, "mean bond length": {"bar": "missed, with an error in a change of 2.7% among films, against a bar of 2% and 22% for predicting no change", "least_change_taken_as_resolved": "4%"}, "mean coordination number": {"bar": "missed, with an error in a change of 13% (15% among films), against a bar of 10% and 69% for predicting no change", "least_change_taken_as_resolved": "17%"}}}, "atoms_in_the_cell": {"O": 66, "Te": 19, "Ti": 14}, "density_g_per_cm3": 4.927, "youngs_modulus_gpa": 64.891, "mean_coordination": 4.485, "mean_bond_length_angstrom": 1.93, "formation_energy_ev_per_atom": -2.036, "static_dielectric_constant": 23.228, "refractive_index": 2.284, "tauc_gap_ev": 3.456, "bulk_modulus_gpa": 49.314, "shear_modulus_gpa": 25.334, "electronic_dielectric_constant": 4.885, "hse06_gap_between_levels_at_gamma_ev": 3.528, "failures": [], "structure_from_the_learned_potential": {"cubic_cell_side_angstrom": 11.105, "positions_angstrom": {"O": [[5.366, 5.966, 9.939], [6.531, 6.756, 2.491], [6.753, 2.026, 10.701], [0.602, 9.325, 1.775], [9.867, 0.437, 3.242], [9.794, 3.793, 7.239], [6.139, 3.362, 2.888], [10.819, 4.061, 4.276], [7.391, 6.335, 7.993], [10.363, 0.671, 0.645], [0.092, 7.676, 8.712], [5.915, 10.707, 9.843], [8.848, 9.308, 4.479], [8.535, 10.884, 6.521], [4.67, 6.69, 7.132], [4.467, 10.938, 3.352], [4.025, 9.008, 1.468], [1.402, 10.995, 3.87], [0.136, 4.548, 9.584], [8.588, 2.861, 1.266], [0.713, 2.089, 2.795], [6.739, 8.575, 0.006], [1.634, 3.282, 7.83], [3.674, 10.991, 5.871], [6.111, 1.245, 6.617], [2.088, 9.159, 7.508], [2.031, 0.491, 1.249], [7.705, 0.523, 1.584], [8.825, 8.247, 9.503], [3.154, 7.967, 5.122], [3.491, 3.999, 3.207], [3.536, 0.176, 8.537], [10.432, 1.552, 5.692], [7.186, 7.464, 5.262], [7.432, 3.053, 8.252], [8.686, 10.916, 9.97], [0.372, 9.906, 10.261], [4.027, 1.326, 10.841], [0.118, 6.35, 1.52], [6.465, 3.881, 5.703], [1.89, 2.333, 5.33], [9.305, 8.28, 6.712], [8.579, 6.407, 0.737], [9.699, 2.153, 9.748], [2.947, 5.05, 0.739], [10.804, 0.136, 7.944], [6.022, 9.818, 5.453], [3.613, 8.058, 9.293], [1.921, 6.394, 7.086], [7.031, 0.718, 3.935], [4.883, 5.84, 4.525], [3.9, 3.407, 8.806], [6.642, 9.352, 2.634], [1.823, 5.597, 4.691], [8.647, 2.858, 3.919], [0.429, 8.142, 4.318], [4.57, 2.144, 4.739], [2.653, 6.921, 2.594], [8.947, 9.144, 1.749], [6.939, 9.165, 7.923], [1.71, 7.695, 10.776], [2.658, 5.749, 9.423], [1.322, 1.185, 9.854], [9.186, 6.726, 3.359], [3.723, 4.291, 6.135], [10.328, 6.211, 5.87]], "Te": [[2.095, 5.05, 2.469], [2.065, 3.863, 9.684], [3.769, 6.808, 10.794], [0.473, 4.779, 5.873], [5.731, 7.517, 4.046], [3.262, 2.632, 6.949], [5.23, 10.37, 1.702], [2.616, 11.082, 10.553], [3.87, 9.811, 7.335], [9.429, 3.915, 9.052], [2.17, 8.571, 3.559], [0.017, 8.293, 0.236], [5.757, 5.446, 8.112], [9.406, 7.044, 8.201], [9.633, 5.473, 1.997], [7.567, 2.505, 6.447], [5.445, 1.406, 9.461], [10.382, 10.817, 6.184], [2.458, 1.495, 3.69]], "Ti": [[10.667, 0.359, 9.752], [8.437, 1.452, 0.144], [5.085, 3.851, 4.303], [7.577, 7.904, 1.402], [7.497, 2.217, 2.701], [3.32, 6.224, 5.888], [7.528, 9.221, 6.235], [10.348, 2.251, 4.028], [5.456, 0.413, 4.97], [0.343, 0.165, 1.997], [1.893, 7.551, 8.532], [7.436, 9.579, 9.643], [8.387, 10.377, 2.981], [9.847, 7.67, 4.777]]}}, "structure_relaxed_by_dft": {"cubic_cell_side_angstrom": 11.184, "positions_angstrom": {"O": [[5.336, 6.044, 9.965], [6.632, 6.833, 2.563], [6.779, 1.972, 10.789], [0.589, 9.428, 1.739], [9.956, 0.416, 3.255], [9.866, 3.801, 7.3], [6.205, 3.367, 2.943], [10.894, 4.066, 4.339], [7.407, 6.397, 8.096], [10.434, 0.677, 0.646], [0.074, 7.695, 8.721], [5.958, 10.766, 9.859], [8.928, 9.362, 4.52], [8.619, 10.936, 6.563], [4.714, 6.728, 7.153], [4.523, 11.023, 3.383], [4.059, 9.075, 1.53], [1.428, 11.106, 3.871], [0.116, 4.542, 9.623], [8.611, 2.873, 1.254], [0.707, 2.097, 2.808], [6.811, 8.677, 0.001], [1.619, 3.291, 7.882], [3.741, 11.058, 5.917], [6.172, 1.258, 6.641], [2.114, 9.244, 7.554], [2.035, 0.504, 1.23], [7.797, 0.515, 1.604], [8.898, 8.309, 9.542], [3.17, 8.003, 5.136], [3.554, 4.071, 3.238], [3.556, 0.169, 8.585], [10.484, 1.531, 5.722], [7.235, 7.529, 5.314], [7.486, 3.06, 8.293], [8.742, 10.989, 10.041], [0.311, 9.97, 10.301], [4.061, 1.287, 10.907], [0.118, 6.389, 1.525], [6.509, 3.885, 5.735], [1.891, 2.337, 5.351], [9.366, 8.313, 6.757], [8.661, 6.522, 0.788], [9.759, 2.164, 9.836], [2.966, 5.075, 0.765], [10.86, 0.194, 8.007], [6.095, 9.906, 5.487], [3.607, 8.087, 9.34], [1.998, 6.476, 7.148], [7.097, 0.713, 3.954], [4.948, 5.886, 4.573], [3.862, 3.442, 8.843], [6.685, 9.441, 2.654], [1.829, 5.619, 4.763], [8.744, 2.844, 3.903], [0.452, 8.213, 4.352], [4.597, 2.148, 4.766], [2.641, 6.949, 2.638], [8.995, 9.21, 1.796], [7.024, 9.237, 7.966], [1.692, 7.806, 10.829], [2.603, 5.787, 9.515], [1.321, 1.185, 9.927], [9.321, 6.787, 3.41], [3.747, 4.306, 6.183], [10.429, 6.256, 5.9]], "Te": [[2.143, 5.063, 2.472], [2.034, 3.894, 9.735], [3.749, 6.851, 10.828], [0.462, 4.81, 5.904], [5.79, 7.549, 4.098], [3.262, 2.677, 7.031], [5.258, 10.436, 1.743], [2.612, 11.178, 10.63], [3.899, 9.899, 7.393], [9.484, 3.914, 9.103], [2.2, 8.589, 3.59], [0.007, 8.379, 0.223], [5.784, 5.51, 8.159], [9.464, 7.095, 8.25], [9.711, 5.559, 2.02], [7.609, 2.517, 6.492], [5.49, 1.376, 9.544], [10.463, 10.904, 6.261], [2.455, 1.528, 3.715]], "Ti": [[10.731, 0.375, 9.821], [8.497, 1.451, 0.159], [5.129, 3.856, 4.352], [7.624, 8.004, 1.42], [7.555, 2.216, 2.719], [3.342, 6.246, 5.916], [7.589, 9.283, 6.267], [10.44, 2.246, 4.057], [5.491, 0.419, 5.004], [0.343, 0.162, 1.999], [1.885, 7.638, 8.568], [7.514, 9.646, 9.693], [8.44, 10.454, 3.035], [9.95, 7.737, 4.829]]}}, "run_times": ["melt and quench on the learned potential PET-MAD-S 1.6, 6 runs (99 to 102 atoms): 5,686 to 9,492 s each on 4 vCPUs (AMD EPYC, Intel Xeon).", "r²SCAN+rVV10 relaxation in VASP, 6 runs (99 to 102 atoms): 462 to 3,851 s each on 16 vCPUs (AMD EPYC, Intel Xeon).", "r²SCAN response to a field in VASP, 4 runs (99 to 102 atoms): 1,047 to 1,799 s each on 16 vCPUs (Intel Xeon).", "r²SCAN+rVV10 force constants in VASP, 4 runs (99 to 102 atoms): 490 to 697 s each on 16 vCPUs (Intel Xeon).", "r²SCAN+rVV10 elastic constants in VASP, 6 runs (99 to 102 atoms): 785 to 1,733 s each on 16 vCPUs (Intel Xeon).", "HSE06 levels in VASP, 4 runs (99 to 102 atoms): 238 to 329 s each on 16 vCPUs (AMD EPYC, Intel Xeon).", "r²SCAN optical spectrum in VASP, 4 runs (99 to 102 atoms): 527 to 937 s each on 16 vCPUs (AMD EPYC, Intel Xeon)."]}